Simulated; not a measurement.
{"formula": "YPdGe2", "space_group": "Immm", "property": "electric field gradients and quadrupole couplings", "method": {"name": "r²SCAN", "program": "our DFT code", "known_error": "In our tests on 74 crystals, 83 quadrupole couplings of various elements lay typically 10% from the measured ones, and within 25% four times in five, though small ones can be far off."}, "notes": ["The gradients are for atoms at rest. Vzz is the tensor's principal value of largest size. A coupling is the size of eQVzz/h, for the isotope's tabulated quadrupole moment Q (Stone, IAEA, INDC(NDS)-0833, 2021). A site's number counts its element's sites in the structure's order.", "The gradient at Pd is what is left of large parts that cancel. In our repeats of gradients over 0.3 × 10²¹ V/m² that passed our other checks, our DFT code's and VASP's sizes differed by over a quarter at 3 of 36 sites of Pd and 12 of 55 of Pt."], "caution": "Some of these results are doubtful; see the notes after them.", "structure": {"cell": {"a": 4.307, "b": 8.72, "c": 16.439}, "sites": [["Y", "4g", 0, 0.242, 0], ["Y", "4i", 0, 0, 0.2008], ["Pd", "8l", 0, 0.2488, 0.3521], ["Ge", "4i", 0, 0, 0.4264], ["Ge", "4j", 0.5, 0, 0.0737], ["Ge", "8l", 0, 0.35, 0.1988]], "relaxed_in": "r²SCAN", "starting_structure": "a calculated one from the Materials Project"}, "values": {"sites": {"Y1": {"Vzz_1e21_V_per_m2": 2.89, "asymmetry": 0.55}, "Y2": {"Vzz_1e21_V_per_m2": -1.52, "asymmetry": 0.46}, "Pd": {"Vzz_1e21_V_per_m2": 3.63, "asymmetry": 0.68, "isotope": "105Pd", "quadrupole_coupling_size_MHz": 57.9, "highest_NQR_line_MHz": 16.2}, "Ge1": {"Vzz_1e21_V_per_m2": -9.81, "asymmetry": 0.11, "Vzz_axis": "along b", "isotope": "73Ge", "quadrupole_coupling_size_MHz": 46.5, "highest_NQR_line_MHz": 7.74}, "Ge2": {"Vzz_1e21_V_per_m2": 2.89, "asymmetry": 0.65, "Vzz_axis": "along c (towards a neighbouring Ge)", "isotope": "73Ge", "quadrupole_coupling_size_MHz": 13.7, "highest_NQR_line_MHz": 2.2}, "Ge3": {"Vzz_1e21_V_per_m2": 10.5, "asymmetry": 0.14, "Vzz_axis": "at 90° to its shortest bond (to Pd)", "isotope": "73Ge", "quadrupole_coupling_size_MHz": 49.6, "highest_NQR_line_MHz": 8.25}}}, "ground_state": {"method": "r²SCAN", "program": "our DFT code", "energy_above_hull_meV_per_atom": 6, "magnetic_order": "none"}, "notes_on_the_results": {"notes": ["By Löwdin's projections, Ge1's p orbital along the axis of Vzz holds 1.08 electrons, and the two across it 0.88 each on average; Ge2's p orbital along the axis of Vzz holds 0.93 electrons, and the two across it 1.12 each on average; Ge3's p orbital along the axis of Vzz holds 0.83 electrons, and the two across it 1.01 each on average. These counts move charge from anions to cations, so they compare only between sites with like neighbours, and to about 0.03 electron. In our tests such counts followed large changes of a gradient, but not always those of about 10%.", "At Y1, Y2 and Pd, a coarser mesh of k-points may change the gradient by up to a quarter, or by 0.04 × 10²¹ V/m² where it is small.", "The remaining notes are on the crystal's structure and ground state.", "Learned potentials relaxed some other structures of this formula and put them higher, and DFT didn't calculate them, so one may still be lower."]}, "run_times": {"this_property": ["Our DFT code, r²SCAN single point with electric field gradients, 2 runs (16 atoms): 15 s (288 k-points) and 31 s (648 k-points) on 16 vCPUs (AMD EPYC).", "Our DFT code, r²SCAN single point (16 atoms, 288 k-points): 37 s on 16 vCPUs (AMD EPYC).", "Together these used 22 vCPU-minutes."]}}